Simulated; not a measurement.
{"formula": "NiTe2", "space_group": "P-3m1", "property": "relaxed structure and ground state", "method": {"name": "RPBE", "program": "dft", "in_general": "The crystal is relaxed with density functional theory in a plane-wave PAW code, using RPBE, a GGA functional, with spin. DFT starts from a learned potential's guess (PET-MAD or PET-OMat) where that lies near the starting structure, and from the starting structure too where the guess goes far. A few collinear magnetic orders are tried wherever a moment survives, and the relaxation keeps the starting symmetry unless such an order lowers it. All this is at 0 K, for perfectly ordered crystals, without zero-point energy, spin–orbit coupling, a Hubbard U or long-range dispersion forces."}, "values": {"volume_Å3_per_atom": 24.46, "density_g_per_cm3": 7.1, "formation_energy_eV_per_atom": -0.171, "band_gap_eV": 0.0, "magnetic_order": "none"}, "structure": {"cell": {"a": 3.923, "c": 5.508}, "sites": [["Ni", "1a", 0, 0, 0], ["Te", "2d", "1/3", "2/3", 0.238]], "relaxed_in": "RPBE", "starting_structure": "a measured one from the Crystallography Open Database", "before_relaxation": {"space_group": "P-3m1", "cell": {"a": 3.869, "c": 5.308}, "sites": [["Ni", "1a", 0, 0, 0], ["Te", "2d", "1/3", "2/3", 0.25]]}}, "measured": ["Measured at an unlisted temperature: a = 3.869 Å and c = 5.308 Å (Tengner, Zeitschrift für anorganische und allgemeine Chemie 239, 126, 1938; COD 1539163). Cells that old were often given in kX units, and so may be 0.2% too short. The relaxed volume is 6.7% larger. In the measured cell, the relaxed fractional coordinates put every atom within 0.07 Å of its measured place."], "notes_on_the_results": {"notes": ["Relaxed NiTe₂: space group P-3m1, 3 atoms in the primitive cell, 24.46 Å³ per atom, 7.10 g/cm³", "Neighbours: Ni has 6 Te at 2.62 Å [NiTe₆ octahedron, angles 83 to 97°]. Te has 3 Ni at 2.62 Å. The shortest Ni–Ni distance is 3.92 Å.", "The strongest bonds, judged by their lengths, form layers, and the shortest contact between those is Te–Te at 3.67 Å.", "Formation energy: −0.171 eV per atom, from ferromagnetic fcc Ni (space group Fm-3m) and trigonal Te (space group P3_121).", "Magnetism: no moments. No lower state came from starting with parallel or opposed spins.", "Band gap (RPBE): none, so it is a metal. The density of states at the Fermi level, averaged over about 0.1 eV, is 0.55 per eV per atom."]}, "run_times": {"this_calculation": ["RPBE single point, 9 runs: from 4 s (3 atoms, 486 k-points, light settings) to 10 s (6 atoms, 288 k-points, spin-polarised, light settings) on 4 vCPUs, summing to 58 s.", "RPBE relaxation (3 atoms, 700 k-points, 7 steps): 9 s on 4 vCPUs (AMD EPYC).", "RPBE relaxation (3 atoms, 3,468 k-points, 6 steps): 8 s on 16 vCPUs (AMD EPYC).", "RPBE single point with band energies (3 atoms, 700 k-points, bands at 377 k-points): 7 s on 4 vCPUs (AMD EPYC).", "Together these used 7.1 vCPU-minutes."]}}